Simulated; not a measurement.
{"formula": "Mg3Si2O5(OH)4", "space_group": "P31m", "property": "relaxed structure and formation energy", "method": {"name": "r²SCAN+rVV10", "program": "dft", "known_error": "On layered crystals in our tests, it missed measured formation enthalpies by 0.08 eV per atom and volumes by 1.9% on average. Its competing phases and elements may have used any of our builds. Put on one zero, their energies agreed within 0.13 meV per atom in nine of ten, but about one magnetic run in fifty ended in another state."}, "notes": ["The hull is built from a list of measured and predicted phases of these elements, in the same method. Most of those were relaxed by a learned potential and then loosely by DFT, which in a few left the potential's cell as it was.", "The formation energy leaves out zero-point energy, which matters with so much hydrogen.", "A label such as H1 counts that element's sites, in the structure's order.", "The gap in r²SCAN+rVV10 is typically 20 to 30% too narrow, by our tests."], "structure": {"cell": {"a": 5.302, "c": 7.216}, "sites": [["Mg", "3c", 0.3316, 0, 0], ["H", "1a", 0, 0, 0.2891], ["H", "3c", 0.6527, 0, 0.7329], ["Si", "2b", "1/3", "2/3", 0.3837], ["O", "1a", 0, 0, 0.1562], ["O", "2b", "1/3", "2/3", 0.1629], ["O", "3c", 0.5076, 0, 0.4675], ["O", "3c", 0.6656, 0, 0.8657]], "relaxed_in": "r²SCAN+rVV10", "before_relaxation": {"source": "a measured one from the Crystallography Open Database", "space_group": "P31m", "cell": {"a": 5.326, "c": 7.288}, "sites": [["Mg", "3c", 0.3318, 0, 0], ["H", "1a", 0, 0, 0.258], ["H", "3c", 0.583, 0, 0.723], ["Si", "2b", "1/3", "2/3", 0.381], ["O", "1a", 0, 0, 0.151], ["O", "2b", "1/3", "2/3", 0.1639], ["O", "3c", 0.507, 0, 0.463], ["O", "3c", 0.664, 0, 0.867]]}}, "values": {"formation_energy_eV_per_atom": -2.463, "energy_above_hull_meV_per_atom": 0, "cohesive_energy_eV_per_atom": 5.24, "band_gap_eV": 4.98, "gap_is_direct": true, "least_direct_gap_eV": 4.98, "density_g_per_cm3": 2.62, "volume_Å3_per_atom": 9.76, "magnetic_order": "none", "dimensions_of_bonding": 2, "is_polar": true, "nearest_neighbours_Å": {"H–O": 0.96, "Si–O": 1.59, "Mg–O": 2.01}, "neighbours": {"Mg": "6 O at 2.01 to 2.13 Å [MgO₆ octahedron, angles 84 to 99°]", "H1": "1 O at 0.96 Å, facing 3 O at 2.91 Å (O–H···O 116°, beyond van der Waals contact)", "H2": "1 O at 0.96 Å, facing 1 O at 2.06 Å (O–H···O 162°)", "Si": "4 O (1 at 1.59 and 3 at 1.65 Å) [SiO₄ tetrahedron]", "O1 and O4": "1 H at 0.96 Å and 3 Mg at 2.01 to 2.09 Å", "O2": "1 Si at 1.59 Å and 3 Mg at 2.13 Å", "O3": "2 Si at 1.65 Å (137° apart)"}, "shortest_distances_of_other_pairs_Å": {"Mg–Mg": 3.05, "Si–Si": 3.06, "Mg–Si": 3.29}, "lowest_mixture_of_other_formulas": [{"formula": "Mg2SiO3(OH)2·H2O", "space_group": "Pca2_1", "share_of_atoms": 0.65, "formation_energy_eV_per_atom": -2.2, "structure_is_by_analogy": true}, {"formula": "Mg3Si4O10(OH)2", "space_group": "P-1", "share_of_atoms": 0.233, "formation_energy_eV_per_atom": -2.84, "structure_is_from": "the Materials Project"}, {"formula": "Mg2SiO4", "space_group": "Pnma", "share_of_atoms": 0.117, "formation_energy_eV_per_atom": -3.127, "structure_is_from": "the Materials Project"}], "energy_above_that_mixture_meV_per_atom": -6}, "measured": ["Measured at an unlisted temperature: a = 5.332 Å and c = 7.233 Å (Mellini, American Mineralogist 67, 587, 1982; COD 9000848). The relaxed volume is 1.4% smaller. In the measured cell, the relaxed fractional coordinates put every atom but H within 0.03 Å of its measured place, and every H within 0.20 Å. A measured place of H is often rough, above all where it was found with X-rays, which hardly see H and put it too near the atom that it is bonded to.", "The calculation began from the structure of COD 9004508 (Guggenheim and Zhan, The Canadian Mineralogist 36, 1587, 1998).", "Measured: density 2.55 g/cm³ (lizardite).", "Measured on Mg3Si2O5(OH)4 (serpentine): formation enthalpy -1043 kcal/mol (298 K).", "Measured on Mg3Si2O5(OH)4 (clinochrysotile): formation enthalpy -4361.4 kJ/mol.", "Measured on Mg3Si2O5(OH)4 (chrysotile): formation enthalpy -2.5114 eV/atom (298.15 K).", "Measured: volume 9.95 Å³/atom (293 K, diffraction).", "Measured: volume 9.90 Å³/atom (diffraction)."], "notes_on_the_results": {"notes": ["DFT reaches this structure both by itself and after a learned potential has taken the relaxation's first steps. No distortion of lower symmetry was looked for, except any that an order of spins or orbitals brings, so the crystal may be unstable against one.", "Through its 6 O, Mg shares edges with 6 Mg, and corners with 2 Si. Through its 4 O, Si shares corners with 3 Mg and 3 Si (Si–O–Si 137°).", "The strongest bonds, judged by their lengths, form layers, and the shortest contact between those is H–O at 2.06 Å. Between atoms other than H it is O–O at 2.99 Å.", "The formation energy is relative to hcp Mg, H₂ molecules, diamond Si and O₂ molecules.", "Another structure of this formula, a measured one (COD 9004511) in space group P6_3cm, is level with the crystal, and has nearly the same volume.", "The relaxed crystal is itself among the listed phases, one from the Materials Project, and the Materials Project or the COD lists a sample in its space group.", "No moments survive from a start with parallel spins.", "The band gap is direct, at Γ. The valence bands are as high at A, to within 0.01 eV."]}, "run_times": {"relaxation_and_ground_state": ["r²SCAN+rVV10 single point, 2 runs (18 atoms, 81 k-points, spin-polarised): 20 to 21 s each on 4 vCPUs (AMD EPYC).", "r²SCAN+rVV10 relaxation, 2 runs (18 atoms): 9 s (245 k-points, 2 steps) and 15 s (81 k-points, 9 steps) on 16 vCPUs (AMD EPYC).", "r²SCAN+rVV10 relaxation, 2 runs (18 atoms, 48 k-points): 11 s (7 steps) and 13 s (6 steps) on 4 vCPUs (AMD EPYC).", "r²SCAN+rVV10 single point with band energies (18 atoms, 81 k-points, bands at 51 k-points): 10 s on 16 vCPUs (AMD EPYC).", "r²SCAN+rVV10 single point with band energies (18 atoms, 81 k-points, bands at 6 k-points): 9 s on 4 vCPUs (AMD EPYC).", "Together these used 14 vCPU-minutes."]}}